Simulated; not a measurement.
{"formula": "NiPd9Cu2", "space_group": "P4/mmm", "property": "a calculation that gave no result", "of": {"calculation": "small strains"}, "method": {"name": "small strains, for the crystal as relaxed in r²SCAN", "program": "The DFT code for the ground state"}, "notes": ["The remaining notes are on the crystal's structure and ground state.", "r²SCAN can give a metal moments that are too large, or that the real one lacks, and can choose the wrong order."], "caution": "The crystal's structure or ground state is in some doubt; see the notes after the results.", "structure": {"cell": {"a": 3.844, "c": 11.46}, "sites": [["Ni", "1a", 0, 0, 0], ["Pd", "1c", 0.5, 0.5, 0], ["Pd", "2e", 0, 0.5, 0.5], ["Pd", "2h", 0.5, 0.5, 0.3326], ["Pd", "4i", 0, 0.5, 0.165], ["Cu", "2g", 0, 0, 0.333]], "relaxed_in": "r²SCAN", "starting_structure": "a calculated one from the Alexandria database"}, "ground_state": {"method": "r²SCAN", "program": "dft", "energy_above_hull_meV_per_atom": 20, "magnetic_order": "ferromagnetic", "kind_of_order_is_decided_in_this_method": false}, "notes_on_the_results": {"notes": ["A strained cell's electrons did not reach self-consistency.", "The remaining notes are on the crystal's structure and ground state.", "The magnetic order is undecided, since the lowest states are too close to rank with confidence."]}, "run_times": {"this_calculation": ["r²SCAN relaxation in a fixed cell for the elastic constants, 4 runs (12 atoms, 1,944 k-points, spin-polarised): from 97 s (4 steps) to 6.6 min (5 steps) on 16 vCPUs, summing to 14 min.", "r²SCAN relaxation in a fixed cell for the elastic constants, 4 runs (12 atoms, 1,944 k-points, spin-polarised): from 2.6 min (2 steps) to 37 min (4 steps) on 16 vCPUs, summing to 64 min.", "r²SCAN relaxation in a fixed cell for the elastic constants, with its SCF unconverged, 4 runs (12 atoms, 1,944 k-points, spin-polarised): 14 to 33 min each on 16 vCPUs, summing to 93 min.", "Together these used 46 vCPU-hours."]}}